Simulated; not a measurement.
{"formula": "Sr2HoSbO6", "space_group": "P2_1/c", "property": "lattice thermal conductivity", "of": {"temperature_K": 300}, "method": {"name": "the phonons' Boltzmann equation with three-phonon, four-phonon and isotope scattering, and wave-like tunnelling between branches, on forces from r²SCAN", "program": "Our DFT code, phono3py 4.13 and FourPhonon 1.3, with our own scripts for the force constants", "known_error": "In our test of r²SCAN near 300 K on 44 crystals that are bonded in three dimensions, it lay typically 13% above single crystals' measured values and 50% above polycrystals', and one in ten was off by a factor of 2."}, "notes": ["The crystal is taken as perfectly ordered, and any mixing of its elements on one kind of site, as in a solid solution, would usually lower the conductivity, and greatly if their masses differ widely.", "The conductivity is a mean over directions, for the perfect lattice as it is at 0 K, whether or not that survives to this temperature.", "The force constants were fitted to the forces in 70 randomly displaced supercells, with Born charges found by perturbation theory in our DFT code with r²SCAN.", "The strongest bonds set the cubic forces' share, which says little of a loosely held atom.", "The carriers' medians are weighted by the heat that each mode carries, and that of the free path needn't be the product of the other two. These medians follow whichever modes still carry the heat, so more scattering can raise them.", "Branches are counted from the lowest at each wavevector.", "The phonons' mesh has 405 wavevectors, and a listed mode's share of the heat is that of all its equivalent wavevectors together. The modes nearest Γ also stand for the longer waves that the mesh misses, so their shares, and those of the lowest frequencies, depend on the mesh.", "Tunnelling between branches is in the conductivity, and is left out of the shares of the heat and of the medians.", "The 4f levels of Ho, which scatter phonons and hold heat in a real crystal, are left out.", "Wavevectors q are in the reciprocal axes of the conventional cell.", "Our tests of these vibrations against measurement had no crystal with a partly filled 4f shell in the core.", "The values leave out spin–orbit coupling.", "The remaining notes are on the crystal's structure and ground state.", "Ho is calculated as trivalent, with its 4f electrons held in the core, so their moment and levels are left out. Its PAW file is pslibrary's, regenerated with an added f projector that was set by agreement with VASP.", "The gap in r²SCAN is usually too narrow, but the 4f levels that are left out, above all Pr's and Tb's, can really lie inside a wide gap, and make the real one narrower still.", "The ground state's values with spin–orbit coupling are our DFT code's without it, plus the changes that VASP finds in r²SCAN, since our DFT code can't add it with our PAW files that hold 4f electrons in the core."], "caution": "The crystal's structure or ground state is in some doubt; see the notes after the results.", "structure": {"cell": {"a": 5.804, "b": 5.847, "c": 10.051, "beta": 125.07}, "sites": [["Sr", "4e", 0.2578, 0.0315, 0.7505], ["Ho", "2a", 0, 0, 0], ["Sb", "2d", 0.5, 0, 0.5], ["O", "4e", 0.1905, 0.0187, 0.2642], ["O", "4e", 0.2675, 0.7023, 0.038], ["O", "4e", 0.3406, 0.228, 0.04]], "relaxed_in": "r²SCAN", "starting_structure": "a calculated one from the Materials Project"}, "values": {"conductivity_W_per_m_K": 3.5, "conductivity_by_axis_W_per_m_K": {"a": 3.4, "b": 3.5, "c": 3.5}, "principal_conductivities_W_per_m_K": [3.4, 3.5, 3.7], "isotopically_pure_conductivity_W_per_m_K": 3.5, "conductivity_in_100_nm_grains_W_per_m_K": 2.5, "frequency_below_which_heat_is_carried_in_100_nm_grains_cm-1": {"50%": 71, "90%": 212}, "percent_of_heat_by_the_lowest_three_branches_in_100_nm_grains": 57, "lattice_thermal_diffusivity_mm2_per_s": 1.5, "isochoric_heat_capacity_MJ_per_m3_K": 2.4, "heat_carriers": {"median_free_path_nm": 31, "median_speed_km_per_s": 2.9, "median_lifetime_ps": 10.0, "percent_of_heat_capacity_that_carries_half_the_heat": 0.49}, "frequency_below_which_heat_is_carried_cm-1": {"50%": 59, "90%": 170}, "percent_of_heat_by_frequency_cm-1": {"0 to 50": 41, "50 to 100": 32, "100 to 150": 13, "150 to 200": 6, "200 to 250": 2, "250 to 300": 1, "over 300": 5}, "percent_of_heat_by_branch": {"1": 23, "2": 21, "3": 25, "4": 1, "5": 2, "6": 0, "7 to 60": 27}, "modes_that_carry_the_most_heat": [{"branch": 3, "at": "q = (0, 1/9, 0)", "equivalent_wavevectors": 2, "frequency_cm-1": 38, "speed_km_per_s": 5.8, "lifetime_ps": 27, "percent_of_heat": 3.5}, {"branch": 3, "at": "q = (0, 1/9, 1/5)", "equivalent_wavevectors": 4, "frequency_cm-1": 63, "speed_km_per_s": 5.8, "lifetime_ps": 14, "percent_of_heat": 3.4}, {"branch": 3, "at": "q = (1/9, 0, 0)", "equivalent_wavevectors": 2, "frequency_cm-1": 46, "speed_km_per_s": 5.7, "lifetime_ps": 22, "percent_of_heat": 3.2}, {"branch": 3, "at": "q = (1/9, 1/9, −1/5)", "equivalent_wavevectors": 4, "frequency_cm-1": 59, "speed_km_per_s": 5.7, "lifetime_ps": 13, "percent_of_heat": 3.0}, {"branch": 3, "at": "q = (0, 0, 1/5)", "equivalent_wavevectors": 2, "frequency_cm-1": 52, "speed_km_per_s": 6.1, "lifetime_ps": 17, "percent_of_heat": 2.9}, {"branch": 3, "at": "q = (1/9, 0, −1/5)", "equivalent_wavevectors": 2, "frequency_cm-1": 44, "speed_km_per_s": 5.8, "lifetime_ps": 18, "percent_of_heat": 2.8}, {"branch": 3, "at": "q = (1/9, 1/9, 0)", "equivalent_wavevectors": 4, "frequency_cm-1": 62, "speed_km_per_s": 5.8, "lifetime_ps": 10.0, "percent_of_heat": 2.5}, {"branch": 2, "at": "q = (0, 1/9, 0)", "equivalent_wavevectors": 2, "frequency_cm-1": 24, "speed_km_per_s": 3.6, "lifetime_ps": 43, "percent_of_heat": 2.2}], "heat_capacity_weighted_anharmonic_linewidth_percent_of_frequency": 2.5, "cubic_forces_at_classical_thermal_displacements_percent_of_harmonic": 14, "four_phonon_percent_of_heat_carrying_phonons_scattering": 10, "tunnelling_percent_of_conductivity": 11}, "ground_state": {"method": "r²SCAN", "program": "our DFT code", "energy_above_hull_meV_per_atom": 0, "magnetic_order_without_4f_moments": "none"}, "notes_on_the_results": {"notes": ["The direction of the lowest principal value lies 19° from a.", "The conductivity would be 10% higher without four-phonon scattering, and unchanged in the relaxation-time approximation.", "Our own correction for the longest sound waves, which phono3py's mesh samples poorly, gives 16% of the conductivity.", "The grains' walls are taken to scatter every phonon. The conductivity in grains includes 0.39 W/(m K) of tunnelling, which was calculated again with the walls' scattering added to the modes' widths.", "Tunnelling isn't calculated again for the mean values without four-phonon scattering and with one isotope of each element, but is held at 0.39 W/(m K).", "By the fitted force constants, the lowest optical mode at Γ is 89 cm⁻¹, with 43% of its kinetic energy on Sr, 34% on Ho, 11% on O and 11% on Sb; and the lowest mode of the waves that double the cell, at q = (0, 0, 1/2), is 61 cm⁻¹, with 36% of its kinetic energy on Sr, 32% on Ho, 17% on Sb and 15% on O. A mode can be low because its atoms are heavy, so these shares needn't show which atom is held most loosely.", "A separate calculation of its harmonic spectrum, by frozen waves, found no imaginary mode at its own wavevectors.", "The remaining notes are on the crystal's structure and ground state.", "Learned potentials relaxed some other structures of this formula and put them higher, and DFT didn't calculate them, so one may still be lower."]}, "run_times": {"this_property": ["Drawing of randomly displaced supercells: 2 s on 4 vCPUs (Intel Xeon).", "Our DFT code, r²SCAN single point, 70 runs: from 8 s (100 atoms, 2 k-points) to 30 s (100 atoms, 9 k-points) on 16 vCPUs (AMD EPYC), summing to 17 min.", "Our DFT code, r²SCAN single point, 4 runs: from 23 s (60 atoms, 4 k-points) to 26 s (80 atoms, 2 k-points) on 4 vCPUs (AMD EPYC), summing to 98 s.", "Our DFT code, r²SCAN DFPT permittivity and Born charges with their ground state (20 atoms, 36 k-points, 144-point k-mesh for the field's response in a reduced basis): 2.5 min on 16 vCPUs (AMD EPYC).", "phono3py and FourPhonon, phonon Boltzmann transport with three-phonon scattering and randomly sampled four-phonon processes, after a fit of force constants to given forces (20 atoms, 405 three-phonon q-points): 5.6 min on 16 vCPUs (AMD EPYC).", "Together these used 6.8 vCPU-hours."]}}